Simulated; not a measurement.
{"formula": "ScAuGe", "space_group": "P6_3mc", "property": "surface energy and work function", "of": {"face": "(1 0 -1 0)", "termination": "half a plane of Sc, with AuGe at 1.25 Å beneath it as cut"}, "method": {"name": "r²SCAN on a slab", "program": "dft", "known_error": "In our r²SCAN tests, work functions were 0.2 eV too low on average and up to 0.7 (37 faces of 16 crystals), and five elements' mean surface energies within 21% of measurement; compounds' are untested."}, "notes": ["The surface stress is rough: in our test on one face of a metal, it went from 0.8 to 1.9 N/m with the mesh and the thickness.", "The cut leaves half of one plane on each side, and a face that ends in a whole plane can have very different values.", "The cut breaks 20.1 Sc–Au (2.84 to 3.27 Å), 20.1 Sc–Ge (2.86 to 3.24 Å), 6.7 Au–Ge (2.60 Å) and 6.7 Sc–Sc (3.46 Å) bonds per nm², for the two new faces together.", "The slab is bare and stoichiometric. A learned potential (PET-OMat) chose its cut and starting positions, from which r²SCAN relaxed it. A reconstruction may have been missed, and no other thickness was tried.", "The values leave out spin–orbit coupling."], "values": {"surface_energy_J_per_m2": 1.5, "work_function_eV": 2.89, "tensile_surface_stress_averaged_over_directions_N_per_m": -0.8, "outer_atoms_move_out_from_slab_middle_A": {"Sc": -0.5}}, "structure": {"cell": {"a": 4.324, "c": 6.914}, "sites": [["Sc", "2a", 0, 0, 0], ["Au", "2b", "1/3", "2/3", 0.1949], ["Ge", "2b", "1/3", "2/3", 0.7979]], "relaxed_in": "r²SCAN", "starting_structure": "a measured one from the Crystallography Open Database", "slab": {"atoms": 24, "thickness_A": 15.0, "surface_cell": {"a": 4.32, "b": 6.91, "gamma": 90.0}}}, "ground_state": {"method": "r²SCAN", "program": "dft", "energy_above_hull_meV_per_atom": 0, "magnetic_order": "none"}, "notes_on_the_results": {"notes": ["Another cut of this face gives 1.56 J/m²."]}, "run_times": {"this_property": ["The learned potential PET-OMat, first guess at the structure, which DFT may not use (6 atoms): 7 s on 4 vCPUs (AMD EPYC).", "The learned potential PET-OMat, screening and relaxations of candidate slabs, 3 runs (at most 112 atoms): from 33 s (1 face) to 3.3 min (12 faces) on 16 vCPUs, summing to 4.7 min.", "r²SCAN relaxation in a fixed cell, 6 runs (cell with vacuum): from 13 s (12 atoms, 81 k-points, 5 steps) to 7.8 min (60 atoms, 20 k-points, 9 steps) on 16 vCPUs (AMD EPYC), summing to 15 min.", "r²SCAN single point, 7 runs: from 37 s (12 atoms, 1,040 k-points) to 3.6 min (60 atoms, 42 k-points, cell with vacuum) on 16 vCPUs, summing to 12 min.", "r²SCAN single point, 4 runs: from 18 s (6 atoms, 1,690 k-points) to 80 s (6 atoms, 1,872 k-points) on 4 vCPUs (AMD EPYC), summing to 3.4 min.", "Together these used 8.5 vCPU-hours.", "These runs were for 6 cuts of its faces together."]}}